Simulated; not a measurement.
{"material": "amorphous SiO₂/largely crystalline HfO₂ with an oxide layer of 50% Ba and 50% Mg", "family": "dipole layers between amorphous silica and largely crystalline hafnia", "design": {"dopant": "Ba", "codopant": "Mg", "share": 50}, "added_cations_1e14_per_cm2": {"Ba": 3.63, "Mg": 3.63}, "method": "Learned potentials made this structure. NEP89 quenched the two films, and PET-MAD relaxed them, and then, with every mass set to 25 u, melted the middle of the stack at 5000 K, held it at 3200 K for 4.5 ps, cooled it to 1400 K in 9 ps and then to 100 K, and relaxed it. r²SCAN at 500 eV (PAW, Γ point, dipole correction) then relaxed it for up to 12 steps, towards 0.12 eV/Å. Atoms tagged 0 stayed where the potentials put them, and those tagged 2 moved as one body. The undoped stacks' and crystalline oxides' values were calculated beforehand in the DFT code, with the same PAW files. A threshold shift is the vacuum step of a blank, which is the same stack with a layer of HfO₂, less this stack's.", "check_against_measurements": "This method missed its check: for six elements, differences between mean shifts were 0.32 V off, where 0.25 was allowed and predicting no change gives 0.44. That supports a large change's direction, and not its size. The other quantities are unchecked. No measured shift was compared for Ba.", "limits": "There is no silicon channel, gate metal or fixed charge, and the layer was put at the interface by hand. The potentials have no explicit long-range electrostatics. PET-MAD's energies favour large dipoles more than r²SCAN's do, so it probably exaggerates differences between layers. The slab's free faces can set its gap. The melt's height is fixed by an assumed volume for each oxide, which the added thickness mostly repeats.", "note": "This is one small glass. Its step scatters from glass to glass by 0.6 to 1.2 V, depending on the layer, so only the mean of many is a prediction. A state's shares are as the DFT code divides it among the atoms, and another division would give other shares.", "zero_of_the_shifts": "The blank only adds HfO₂ to HfO₂, which should shift nothing, yet its vacuum step lies 0.26 ± 0.05 V from that of the stack with no layer, for an unknown cause. So the zero of these shifts is unsure by about that much, and those from the blank were mostly more negative than the measured ones.", "threshold_shift_of_all_cells_V": {"mean": -0.983, "standard_error": 0.074, "cells": 128, "mean_from_the_stack_with_no_layer": -0.718}, "r2SCAN": {"vacuum_step_hafnia_less_silica_eV": -2.11, "slab_gap_eV": 3.158, "highest_filled_state_shares": {"O": 0.95, "Si": 0.04, "Hf": 0.0, "Mg": 0.0, "Ba": 0.01}, "lowest_empty_state_shares": {"O": 0.47, "Si": 0.0, "Hf": 0.53, "Mg": 0.0, "Ba": 0.0}, "threshold_shift_V": 1.019, "largest_force_left_eV_per_angstrom": 0.072, "dopants": {"Ba": {"effective_coordination_number": 5.37, "oxygen_bond_angstrom": 2.715, "share_of_its_oxygens_on_Si": 0.5, "share_of_its_oxygens_on_Hf": 0.61}, "Mg": {"effective_coordination_number": 4.22, "oxygen_bond_angstrom": 1.967, "share_of_its_oxygens_on_Si": 0.62, "share_of_its_oxygens_on_Hf": 0.62}}, "Si_O_Si_bridges": 42, "oxygens_on_one_Si": 12, "O_O_bonds": 0}, "structure_from_the_learned_potentials": {"cell_angstrom": [10.5, 10.5, 29.0], "elements": "O O O Si O O Si Si O O O O O O Si O O Si Si O O O Si O O Si Si Si Si O O O Si Si O O O O O O O O O Si O Si O O O O O O Si Si Si O Si O Si O Si O O Si O Si Si O O O O O O O Hf Hf O O O Hf O O O Hf O Hf Hf O O O O Hf O Hf O O Hf O Hf O Hf O O Hf O Hf O O O O O O Hf O O O O Hf Hf Hf O O O O O Hf O Hf O O O Hf Hf Hf O O Hf O Hf O O O O O Mg Ba O O O O O Mg Mg O O Ba O Mg Ba Ba", "tags": "0101010001001100011110011111000000101000011100110011001110000000111100112121111221111222211111112111122221221222211122112221111212112112212211211111111111111111", "positions_angstrom": [[1.491, 1.993, 8.81], [2.159, 4.221, 10.317], [9.067, 2.102, 5.304], [5.805, 9.563, 10.695], [9.126, 8.83, 7.461], [2.499, 6.131, 12.11], [10.117, 4.784, 8.185], [3.852, 3.66, 6.473], [1.049, 8.034, 7.528], [5.307, 8.143, 10.108], [8.272, 7.332, 5.461], [5.706, 0.946, 8.031], [7.6, 1.998, 9.893], [0.409, 10.126, 8.945], [5.2, 6.271, 7.087], [8.322, 10.027, 5.266], [3.523, 3.583, 8.033], [0.835, 0.886, 9.818], [2.733, 4.577, 11.813], [9.972, 6.07, 11.872], [10.078, 1.471, 10.628], [2.605, 4.09, 5.56], [10.39, 8.672, 8.464], [1.942, 0.554, 10.986], [8.87, 8.358, 12.328], [8.946, 5.039, 11.074], [8.656, 2.057, 11.148], [6.261, 9.372, 15.379], [1.323, 4.971, 5.935], [8.034, 4.657, 5.658], [4.728, 7.453, 6.081], [4.507, 6.543, 8.535], [7.152, 0.854, 8.782], [3.943, 8.838, 6.377], [2.702, 7.814, 10.153], [4.949, 4.838, 6.383], [9.85, 4.717, 9.734], [9.481, 3.463, 7.481], [6.614, 1.457, 5.585], [8.233, 0.871, 7.563], [0.058, 4.29, 5.195], [7.042, 10.04, 9.731], [3.82, 1.256, 12.732], [3.977, 7.905, 9.192], [1.112, 4.947, 7.563], [1.286, 8.006, 5.916], [8.953, 3.533, 11.782], [3.746, 2.297, 10.224], [4.82, 10.1, 5.951], [6.773, 6.34, 7.348], [6.757, 9.551, 16.956], [9.987, 7.856, 9.815], [9.26, 3.594, 5.864], [5.319, 1.043, 6.44], [2.68, 3.063, 9.286], [3.477, 8.449, 12.66], [3.504, 1.016, 11.149], [9.29, 6.03, 7.546], [9.034, 8.709, 5.837], [0.013, 8.662, 5.187], [8.076, 6.075, 6.464], [2.578, 8.879, 5.527], [1.52, 6.485, 5.438], [8.101, 0.973, 5.94], [8.285, 1.214, 12.484], [2.411, 7.708, 11.763], [10.0, 7.671, 11.456], [0.918, 8.264, 11.992], [3.565, 8.89, 7.956], [4.25, 2.17, 6.044], [4.475, 10.446, 10.486], [7.506, 5.642, 11.077], [6.947, 5.387, 23.106], [1.753, 3.32, 19.634], [4.235, 5.624, 23.206], [6.348, 8.872, 18.742], [9.46, 2.906, 18.454], [3.819, 10.421, 18.241], [4.627, 4.907, 17.867], [4.351, 1.721, 23.245], [8.259, 0.272, 23.248], [1.544, 1.479, 17.175], [7.347, 4.808, 15.875], [8.773, 6.479, 19.295], [8.367, 8.363, 18.628], [7.016, 7.314, 22.42], [1.452, 3.58, 21.637], [5.313, 7.337, 23.639], [0.032, 3.504, 23.225], [10.377, 4.219, 15.429], [10.457, 7.516, 19.858], [5.622, 3.932, 16.271], [1.09, 7.083, 15.045], [0.64, 1.874, 18.853], [8.367, 1.345, 20.929], [4.548, 7.939, 18.439], [9.609, 9.094, 23.041], [2.841, 6.923, 20.118], [4.649, 6.135, 19.376], [3.894, 2.474, 15.824], [9.758, 9.371, 19.677], [8.075, 8.072, 23.813], [8.362, 6.197, 21.275], [9.225, 5.124, 22.8], [5.742, 1.97, 21.813], [7.712, 1.934, 19.009], [2.765, 2.13, 22.164], [4.945, 5.411, 21.391], [7.1, 3.69, 19.882], [2.38, 5.036, 22.643], [3.029, 0.013, 23.405], [8.534, 9.027, 21.331], [6.437, 3.892, 21.658], [6.602, 0.155, 19.617], [3.324, 9.559, 21.061], [6.81, 2.544, 17.349], [10.308, 6.784, 23.286], [4.224, 8.95, 22.875], [1.081, 8.836, 15.735], [4.227, 3.2, 13.72], [4.682, 3.671, 23.72], [5.543, 0.031, 23.366], [8.07, 3.311, 22.704], [9.276, 5.495, 17.748], [1.153, 10.334, 19.679], [8.912, 3.772, 16.599], [6.048, 2.89, 14.359], [9.436, 1.816, 22.582], [9.722, 9.222, 15.66], [0.257, 0.366, 23.193], [6.578, 6.821, 19.421], [3.312, 0.725, 16.503], [6.879, 0.131, 21.74], [2.841, 8.893, 19.11], [8.915, 1.924, 15.621], [2.928, 7.364, 23.101], [1.738, 0.234, 21.672], [7.326, 10.406, 14.689], [1.344, 6.841, 21.894], [5.849, 8.785, 21.472], [0.374, 1.793, 21.092], [0.154, 5.162, 21.264], [0.886, 8.81, 22.009], [9.246, 0.405, 18.405], [7.871, 9.827, 12.883], [5.676, 6.64, 12.557], [1.634, 8.539, 17.594], [6.136, 9.459, 12.232], [6.474, 7.916, 14.792], [4.344, 4.311, 12.034], [2.17, 3.658, 13.048], [7.531, 1.774, 14.241], [8.602, 0.088, 16.4], [4.768, 10.042, 15.355], [2.223, 10.36, 14.964], [0.428, 2.058, 13.987], [4.369, 4.836, 14.908], [3.807, 9.982, 13.669], [2.082, 5.176, 16.271], [8.987, 6.736, 14.686]]}, "structure_after_r2SCAN": {"cell_angstrom": [10.5, 10.5, 29.0], "elements": "O O O Si O O Si Si O O O O O O Si O O Si Si O O O Si O O Si Si Si Si O O O Si Si O O O O O O O O O Si O Si O O O O O O Si Si Si O Si O Si O Si O O Si O Si Si O O O O O O O Hf Hf O O O Hf O O O Hf O Hf Hf O O O O Hf O Hf O O Hf O Hf O Hf O O Hf O Hf O O O O O O Hf O O O O Hf Hf Hf O O O O O Hf O Hf O O O Hf Hf Hf O O Hf O Hf O O O O O Mg Ba O O O O O Mg Mg O O Ba O Mg Ba Ba", "tags": "0101010001001100011110011111000000101000011100110011001110000000111100112121111221111222211111112111122221221222211122112221111212112112212211211111111111111111", "positions_angstrom": [[1.491, 1.993, 8.81], [2.154, 4.19, 10.311], [9.067, 2.102, 5.304], [5.744, 9.572, 10.655], [9.126, 8.83, 7.461], [2.44, 6.066, 12.099], [10.117, 4.784, 8.185], [3.852, 3.66, 6.473], [1.049, 8.034, 7.528], [5.309, 8.13, 10.1], [8.272, 7.332, 5.461], [5.706, 0.946, 8.031], [7.582, 2.027, 9.852], [0.403, 10.113, 8.987], [5.2, 6.271, 7.087], [8.322, 10.027, 5.266], [3.523, 3.583, 8.033], [0.83, 0.903, 9.811], [2.786, 4.542, 11.78], [9.981, 6.036, 11.849], [10.081, 1.535, 10.576], [2.605, 4.09, 5.56], [10.39, 8.672, 8.464], [1.92, 0.61, 11.016], [8.83, 8.304, 12.201], [8.956, 5.021, 11.029], [8.647, 2.076, 11.095], [6.526, 9.244, 15.267], [1.323, 4.971, 5.935], [8.034, 4.657, 5.658], [4.728, 7.453, 6.081], [4.507, 6.543, 8.535], [7.152, 0.854, 8.782], [3.943, 8.838, 6.377], [2.697, 7.776, 10.157], [4.949, 4.838, 6.383], [9.9, 4.679, 9.735], [9.481, 3.463, 7.481], [6.614, 1.457, 5.585], [8.233, 0.871, 7.563], [0.058, 4.29, 5.195], [7.027, 10.057, 9.763], [3.973, 1.231, 12.63], [3.963, 7.895, 9.188], [1.112, 4.947, 7.563], [1.286, 8.006, 5.916], [8.9, 3.537, 11.76], [3.768, 2.285, 10.174], [4.82, 10.1, 5.951], [6.773, 6.34, 7.348], [7.094, 9.394, 16.805], [10.019, 7.798, 9.776], [9.26, 3.594, 5.864], [5.319, 1.043, 6.44], [2.677, 3.058, 9.268], [3.495, 8.354, 12.659], [3.508, 1.015, 11.093], [9.29, 6.03, 7.546], [9.034, 8.709, 5.837], [0.013, 8.662, 5.187], [8.076, 6.075, 6.464], [2.578, 8.879, 5.527], [1.52, 6.485, 5.438], [8.101, 0.973, 5.94], [8.307, 1.147, 12.362], [2.408, 7.641, 11.767], [10.012, 7.627, 11.401], [0.912, 8.228, 11.995], [3.565, 8.89, 7.956], [4.25, 2.17, 6.044], [4.384, 10.387, 10.38], [7.538, 5.659, 10.947], [7.386, 5.249, 22.833], [2.125, 3.205, 19.349], [4.674, 5.486, 22.933], [6.775, 8.695, 18.593], [9.81, 2.766, 18.185], [4.089, 10.382, 18.026], [4.947, 4.792, 17.681], [4.79, 1.583, 22.972], [8.698, 0.134, 22.975], [1.831, 1.45, 16.894], [7.642, 4.706, 15.714], [9.201, 6.319, 19.022], [8.778, 8.189, 18.355], [7.455, 7.176, 22.146], [1.892, 3.442, 21.364], [5.752, 7.199, 23.366], [0.472, 3.366, 22.952], [10.629, 4.063, 15.136], [10.879, 7.374, 19.552], [5.903, 3.839, 16.085], [1.37, 6.9, 14.838], [0.986, 1.756, 18.602], [8.804, 1.21, 20.651], [4.956, 7.859, 18.252], [10.048, 8.956, 22.768], [3.214, 6.787, 19.877], [5.024, 6.03, 19.149], [4.234, 2.371, 15.639], [10.163, 9.223, 19.383], [8.514, 7.934, 23.539], [8.801, 6.059, 21.002], [9.664, 4.986, 22.527], [6.181, 1.833, 21.539], [8.07, 1.784, 18.733], [3.204, 1.992, 21.891], [5.384, 5.273, 21.118], [7.547, 3.559, 19.621], [2.82, 4.898, 22.37], [3.469, -0.125, 23.132], [8.973, 8.89, 21.058], [6.876, 3.754, 21.385], [7.0, 0.023, 19.38], [3.756, 9.422, 20.786], [7.078, 2.412, 17.136], [10.747, 6.646, 23.012], [4.663, 8.813, 22.602], [1.461, 8.693, 15.403], [4.444, 3.174, 13.561], [5.121, 3.533, 23.447], [5.982, -0.106, 23.093], [8.509, 3.173, 22.431], [9.749, 5.356, 17.478], [1.536, 10.197, 19.415], [9.226, 3.645, 16.352], [6.296, 2.886, 14.121], [9.875, 1.678, 22.309], [10.113, 9.141, 15.396], [0.696, 0.228, 22.92], [6.986, 6.65, 19.195], [3.595, 0.636, 16.266], [7.318, -0.007, 21.467], [3.213, 8.804, 18.821], [9.184, 1.785, 15.436], [3.367, 7.226, 22.828], [2.177, 0.096, 21.399], [7.562, 10.298, 14.563], [1.784, 6.704, 21.621], [6.289, 8.647, 21.199], [0.81, 1.663, 20.832], [0.585, 5.022, 20.992], [1.326, 8.672, 21.735], [9.614, 0.258, 18.142], [7.865, 9.789, 12.704], [5.773, 6.576, 12.486], [2.047, 8.47, 17.269], [6.016, 9.554, 12.226], [6.709, 7.802, 14.641], [4.416, 4.349, 11.9], [2.342, 3.56, 13.006], [7.72, 1.688, 14.156], [8.941, -0.064, 16.169], [5.04, 9.909, 15.225], [2.534, 10.305, 14.717], [0.682, 1.795, 13.782], [4.599, 4.775, 14.776], [4.232, 9.905, 13.438], [2.276, 5.016, 16.138], [9.247, 6.647, 14.555]]}, "run_times": ["melt and quench of 2 cells with the learned potential PET-MAD, 64 runs (160 atoms): 2,010 to 4,848 s each on 4 vCPUs (AMD EPYC, Intel Xeon).", "r²SCAN relaxation, 128 runs (160 atoms): 110 to 1,041 s each on 16 vCPUs (AMD EPYC, Intel Xeon).", "HSE06 single point, 4 runs (160 atoms): 398 to 559 s each on 16 vCPUs (AMD EPYC)."]}